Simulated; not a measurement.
{"formula": "SiAs4Te7", "space_group": "P-3m1", "property": "quasiparticle band gap", "method": {"name": "G₀W₀ from HSE06, without phonons or spin–orbit coupling", "program": "dft", "known_error": "In our tests on six crystals whose gaps in r²SCAN are too narrow to start from, G₀W₀ from HSE06 without spin–orbit coupling was 0.1 to 0.5 eV wider than the measured gap."}, "notes": ["Spin–orbit coupling on Te can narrow the gap by tenths of an eV or more where its p or d states form a band edge, above all a degenerate one.", "The DFT code gives the quasiparticle levels, and our own scripts extrapolate them in plane waves and k-points and interpolate them onto a denser mesh of k-points.", "Coordinates of k are in the reciprocal axes of the conventional cell."], "caution": "Some of these results are doubtful; see the notes after them.", "values": {"band_gap_eV": 0.35, "gap_type": "indirect, but nearly direct", "valence_top_at": "near k = (0, 0.21, 0.01)", "conduction_bottom_at": "near k = (0.05, 0.07, 0.13)", "least_direct_gap_eV": 0.42, "least_direct_gap_at": "near k = (0.05, 0.07, 0.13)", "numerical_error_eV": 0.07, "quasiparticle_weight_at_valence_top": 0.77, "quasiparticle_weight_at_conduction_bottom": 0.77, "gap_between_the_same_states_in_HSE06_eV": 0.37, "gap_between_the_same_states_with_bare_exchange_eV": 3.2, "band_gap_with_spin_orbit_eV": null}, "structure": {"cell": {"a": 4.054, "c": 23.081}, "sites": [["Si", "1a", 0, 0, 0], ["As", "2d", "1/3", "2/3", 0.1527], ["As", "2d", "1/3", "2/3", 0.4203], ["Te", "1b", 0, 0, 0.5], ["Te", "2c", 0, 0, 0.2212], ["Te", "2d", "1/3", "2/3", 0.6486], ["Te", "2d", "1/3", "2/3", 0.9291]], "relaxed_in": "r²SCAN+rVV10", "starting_structure": "a calculated one from the Alexandria database"}, "ground_state": {"method": "r²SCAN+rVV10", "program": "dft", "energy_above_hull_meV_per_atom": 73, "band_gap_eV": 0.17, "band_gap_with_spin_orbit_eV": 0.0, "magnetic_order": "none"}, "notes_on_the_results": {"notes": ["Those differ slightly, which adds to the error of any difference between the runs, and can by itself fail a check.", "At their nearest, the two edges' k-points lie 0.21 Å⁻¹ apart.", "On 36 k-points, with the screening and the empty bands cut off at 100 eV, G₀W₀'s gap is an unconverged 0.31 eV. Extrapolating the mesh, from 25 and 36 points, changes that by −0.04 eV. Extrapolating the basis, by runs with harder PAW files and cutoffs of up to 260 eV on a coarser mesh, and by a remainder that is fitted to higher cutoffs in small cells, changes it by +0.09 eV. An edge lies between the mesh's points, where the correction is interpolated. The numerical error is about ±0.07 eV, mostly from the basis.", "The gap with spin–orbit coupling isn't given as a value. The coupling leaves r²SCAN with little or no gap. Adding its shifts all the same would leave 0.22 eV, which may be far out.", "The remaining notes are on the crystal's structure and ground state.", "Spin–orbit coupling takes the ground state's density of states at the Fermi level from 0.00 to 0.02 per eV per atom."]}, "run_times": {"this_property": ["G₀W₀@HSE06 quasiparticle energies with their ground state (12 atoms, 25 k-points, 834 bands, 100 eV screening cutoff): 41 s on 16 vCPUs (AMD EPYC).", "G₀W₀@HSE06 quasiparticle energies with their ground state (12 atoms, 36 k-points, 834 bands, 100 eV screening cutoff): 28 s on 60 vCPUs (AMD EPYC).", "G₀W₀@HSE06 quasiparticle energies with their ground state (12 atoms, 4 k-points, 834 bands, 100 eV screening cutoff): 44 s on 4 vCPUs (AMD EPYC).", "G₀W₀@HSE06 quasiparticle energies with their ground state, 3 runs (12 atoms, 4 k-points): from 6.8 min (891 bands, 105 eV screening cutoff) to 55 min (3,216 bands, 260 eV screening cutoff) on 16 vCPUs (AMD EPYC), summing to 89 min.", "r²SCAN+rVV10 single point with band energies, 2 runs (12 atoms, 144 k-points): 14 s (bands at 4 k-points) and 15 s (bands at 9 k-points) on 4 vCPUs (AMD EPYC).", "r²SCAN single point, 2 runs (12 atoms): 4 s (36 k-points) and 8 s (144 k-points) on 4 vCPUs (AMD EPYC).", "r²SCAN single point with band energies, 4 runs (12 atoms, 144 k-points): from 8 s (bands at 51 k-points) to 22 s (bands at 125 k-points) on 16 vCPUs (AMD EPYC), summing to 65 s.", "r²SCAN single point with band energies, 2 runs (12 atoms, 144 k-points): 10 s (bands at 10 k-points) and 12 s (bands at 19 k-points) on 4 vCPUs (AMD EPYC).", "r²SCAN+SOC single point with band energies (12 atoms, 98 k-points, with a search for the band edges over many further k-points): 38 s on 16 vCPUs (AMD EPYC).", "r²SCAN single point with band energies (12 atoms, 144 k-points, bands at 4 k-points): 10 s on 4 vCPUs (AMD EPYC).", "Together these used 25 vCPU-hours."]}}